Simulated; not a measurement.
{"formula": "ZnC6H2O4N2·2H2O", "space_group": "P-1", "property": "point defect", "of": {"defect": "H vacancy", "site": ["H", "2i", 0.1978, 0.7459, 0.6371]}, "method": {"name": "r²SCAN+rVV10 supercell at one k-point, searched from several starting structures in PBEsol, corrected for its size, and set against HSE06's band edges", "program": "VASP 6.6.1, with our DFT code for the band edges and the permittivity, and pydefect 0.10.1 for the correction"}, "notes": ["The remaining notes are on the crystal's structure and ground state.", "The gap in r²SCAN+rVV10 is typically 20 to 30% too narrow, by our tests."], "caution": "Some of these results are doubtful; see the notes after them.", "values": {"host_band_gap_eV": 3.6, "stable_charges": [1, 0, -1], "further_charges_may_be_stable": true, "transition_levels": [{"charges": "+1/0", "above_valence_band_eV": 0.82, "below_conduction_band_eV": 2.78}, {"charges": "0/-1", "above_valence_band_eV": 3.55, "below_conduction_band_eV": 0.05}], "formation_energy_with_fermi_level_at_valence_band_top_eV": {"+1": 1.25, "0": 2.08, "-1": 5.63}, "formation_energy_with_fermi_level_in_mid_gap_eV": 2.08, "growth_for_these_energies": {"chemical_potentials_from_elements_at_0_K_eV": {"H": -0.59}, "in_equilibrium_with": ["the phases into which the crystal would decompose, in its place", "elemental C", "solid C₃H₃O₃N₃ from the Materials Project", "solid NH₄CH₂O₂N from the Materials Project", "solid NH₄HCO₃ from the Materials Project"]}, "unpaired_electrons": {"+1": 0, "0": 1, "-1": 0}, "capture_of_a_carrier": {"charge_before": 1, "captures": "electron", "zero_phonon_line_eV": 2.78, "relaxation_energy_eV": 1.05, "mean_phonon_energy_meV": 136, "huang_rhys_factor": null, "classical_barrier_to_nonradiative_capture_eV": 0.71, "emission_peak_if_radiative_eV": 1.73, "emission_width_at_300_K_eV": 0.9}}, "structure": {"cell": {"a": 4.973, "b": 6.392, "c": 7.007, "alpha": 100.38, "beta": 102.99, "gamma": 112.57}, "sites": [["Zn", "1a", 0, 0, 0], ["C", "2i", 0.0938, 0.8758, 0.3796], ["C", "2i", 0.1058, 0.8575, 0.576], ["C", "2i", 0.2151, 0.7454, 0.247], ["O", "2i", 0.1916, 0.7724, 0.0697], ["O", "2i", 0.3351, 0.6288, 0.3233], ["O", "2i", 0.4365, 0.287, 0.1323], ["N", "2i", 0.0132, 0.9832, 0.695], ["H", "2i", 0.1978, 0.7459, 0.6371], ["H", "2i", 0.4274, 0.436, 0.1912], ["H", "2i", 0.4182, 0.6934, 0.9452]], "relaxed_in": "r²SCAN+rVV10", "starting_structure": "a measured one from the Crystallography Open Database"}, "ground_state": {"method": "r²SCAN+rVV10", "program": "our DFT code", "energy_above_hull_meV_per_atom": 150, "magnetic_order": "none"}, "notes_on_the_results": {"notes": ["Charges from +3 to −1 were calculated, in a supercell of 84 atoms whose images lie 9.5 Å apart. There, at one mean-value k-point, away from Γ, VASP relaxed ten defect structures with PBEsol, and then, with r²SCAN+rVV10, the best at each charge that the defect held. A relaxation stops, often at its first step in the second functional, once it is predicted to gain under 4 meV more in the first or 8 meV in the second, and that gain is counted. One that runs out of steps may have up to 50 meV left. The size correction (after Kumagai and Oba) uses a static permittivity of 3.8 to 5.8 by axis. Of three sites it is on the one that is lowest at a charge of +1, by 0.95 and 1.03 eV in PBEsol. Its other charges were started only there, and on another site its levels may differ.", "Aligned by the mean electrostatic potential, HSE06's valence-band top lies 0.90 eV below r²SCAN+rVV10's, and its conduction-band bottom 0.45 eV above r²SCAN+rVV10's, whose gap is 2.25 eV with the supercell's settings. Unless it is said below, a deep level stays put while those edges move, so its depth changes by that edge's shift.", "At a charge of +1, its nearest C (at first 1.08 Å away) moves about 0.15 Å outwards. At a charge of 0, with one unpaired electron and 67% of the atoms' spin on one C, its nearest C (at first 1.08 Å away) moves about 0.05 Å outwards. At a charge of −1, its nearest C (at first 1.08 Å away) moves about 0.1 Å inwards.", "By these energies the crystal can't form from H₂, N₂ and O₂ at 1000 K and 1 bar (−0.71 eV for H, −1.03 eV for N and −1.10 eV for O), so, of the growths that its competing phases allow, the one that needs the least of those gases is taken, whether or not it is the best. These energies put the crystal 149 meV per atom above its competing phases of other formulas, so it is taken as level with them, which narrows the chemical potentials' range or fixes them.", "At a charge of +1 the defect can capture an electron from the conduction-band bottom, which frees 2.78 eV. The atoms then move, by 2.6 amu^½ Å in mass-weighted distance, and give 1.05 eV to phonons, so the emission peaks at 1.73 eV. Of that relaxation, 0.26 eV is the correction for the cell's size, mostly for the ions' polarisation beyond it. The motion and its forces are only those within the cell. By the forces that set off that motion, the phonons' mean energy is 136 meV, and so the Huang–Rhys factor is 7.8. That makes the band 0.89 eV wide at half its height in the cold, and 0.90 eV at 300 K. The two states' parabolas cross 0.71 eV up, which is the classical barrier to capture without light. Any error in HSE06's gap passes into these energies. Stiff modes rule the phonons' mean energy, and far softer ones the atoms' motion, so that Huang–Rhys factor can't be trusted. The electron is taken from its band's edge, though by this method it first traps itself in this crystal, by 0.36 eV, which would lower the zero-phonon line by as much. In our tests in GaN, this method's emission peaks were 0.15 to 0.9 eV too low.", "A separate search, for the crystal's doping limits, found this defect lower, with a formation energy at the valence-band top of 4.82 eV at a charge of −1, though perhaps on another site. So a stable charge or a level may be missing or wrong here.", "No growth is in equilibrium with so unstable a crystal. Its own atoms' chemical potentials are on average 0.15 eV higher than those that are used, and one element's may be many times that, which would shift the formation energies, but not the levels.", "The level (+1/0) lies inside r²SCAN's own valence band, and would leave the gap if it moved with that edge to HSE06's. The level (0/−1) lies inside r²SCAN's own conduction band, and would leave the gap if it moved with that edge to HSE06's. The level (0/−1) lies so near the conduction-band bottom that the charge −1 may not be stable. By this method, the last electron at a charge of −1 is bound hardly more deeply, if at all, than one that traps itself in the perfect crystal, which gains 0.36 eV with its self-interaction avoided. So it may belong or pass to the host, and that charge may not be stable. HSE06 often makes so wide a gap too narrow, by a few tenths of an eV or, in the widest, by over 2 eV, so levels may lie further from one edge or both than is given, and one just inside the true gap may be missed. The edges' error also passes into the formation energies of charged states, and of those with a shallow or localised carrier.", "The remaining notes are on the crystal's structure and ground state.", "Its volume ends 6% smaller than in the measured structure from which it began. The calculation leaves out thermal and zero-point expansion."], "on_the_method": {"known_error": "This sort of defect wasn't checked systematically, but donors' levels deeper than 0.1 eV were 0.4 eV from measured ones on average, and anion vacancies' 0.6 eV; formation energies were 0.5 eV off for Schottky and Frenkel pairs, nearly all in halides, and a like calculation of neutral oxygen vacancies was 0.8 eV off."}}, "run_times": {"this_property": ["Our DFT code, r²SCAN single point (21 atoms, 60 k-points): 9 s on 4 vCPUs (AMD EPYC).", "Our DFT code, r²SCAN single point (21 atoms, 240 k-points): 13 s on 16 vCPUs (AMD EPYC).", "Our DFT code, r²SCAN single point with band energies, 3 runs (21 atoms, 60 k-points): from 6 s (bands at 30 k-points) to 10 s (bands at 212 k-points) on 16 vCPUs (AMD EPYC), summing to 23 s.", "Our DFT code, HSE06 single point with band energies (21 atoms, 60 k-points, bands at 3 k-points): 54 s on 16 vCPUs (AMD EPYC).", "Our DFT code, r²SCAN single point with band energies (21 atoms, 108 k-points, bands at 4 k-points): 5 s on 16 vCPUs (AMD EPYC).", "Our DFT code, r²SCAN DFPT Γ-point phonons, permittivity and Born charges with their ground state (21 atoms, 96 k-points, further k-points of its own for the field's response): 80 s on 16 vCPUs (Intel Xeon).", "pydefect, finite-size charge corrections, 10 runs: 2 to 3 s each on 4 vCPUs, summing to 24 s.", "Its runs, timed or not, include those on the perfect crystal, and any on an element, but not those behind its hull of competing phases."]}}